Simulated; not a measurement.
{"formula": "CaAu6Sb2", "space_group": "C2/m", "property": "optical response and colour of a metal", "method": {"name": "r²SCAN", "program": "dft", "known_error": "In our tests on 21 metals, its reflectance near 633 nm missed the measured one by 4 percentage points in the median, but by 19 to 28 in copper, TiN and AuAl₂, and in an earlier test by 38 in VN."}, "notes": ["The spectrum is that of independent particles, without local fields or spin–orbit coupling. The free electrons' damping isn't calculated, but taken as 0.1 eV. The transitions between bands are smeared by 0.1 eV, and their lifetimes, which would smooth peaks and dips, are left out.", "A reflectance is a flat surface's at normal incidence, and the colour is that of its mirror reflection in daylight. They and ε are means over polarisations. The film is free-standing and has that mean ε, and the sunlight is AM1.5G. The sphere is far smaller than the wavelength, and a value for a range is a mean over photon energy.", "r²SCAN puts the filled d bands of Au too high, so any transitions from them begin too low, in a true metal by some tenths of an eV.", "The lowest plasmon is taken as the first energy at which ε₁ rises through zero with an ε₂ under 2, or under 5 if that zero is sharp. The strongest peak of energy loss can lie far higher. Over 8 eV ε₁ often grazes zero, so the plasmon can be many eV wide, and another zero could have counted. Its energy hasn't been tested against measurement."], "values": {"unscreened_plasma_energy_of_free_electrons_eV": 4.21, "least_unscreened_plasma_energy_over_polarisations_eV": 3.5, "polarisation_of_plasmon_and_onset": "in the direction in which the crystal conducts best", "lowest_plasmon_eV": 11.04, "interband_onset_eV": null, "reflectance_percent": {"450 nm": 54, "550 nm": 58, "633 nm": 59, "650 nm": 59}, "permittivity_at_633_nm": {"ε1": -5.6, "ε2": 21}, "interband_ε2": {"0.5 eV": 38, "0.75 eV": 43, "1 eV": 46, "1.25 eV": 36, "1.5 eV": 29, "2 eV": 21, "3 eV": 13, "5 eV": 5.5}, "plasmonic_quality_−ε1/ε2_at_633_nm": 0.27, "colour_CIELAB": {"L*": 81, "a*": 1, "b*": 4, "C*": 4}, "sunlight_absorbed_by_an_opaque_piece_percent": 39, "daylight_through_a_10_nm_film_percent": 24, "width_of_hyperbolic_range_eV": 0.0, "absorption_of_a_small_sphere_in_water_um2_per_um3": {"400 to 700 nm": 16, "700 to 1350 nm": 4.6}, "mean_interband_ε2_from_800_to_2500_nm": 39}, "structure": {"cell": {"a": 7.602, "b": 13.815, "c": 4.35, "beta": 116.77}, "sites": [["Ca", "2a", 0, 0, 0], ["Au", "4i", 0.3245, 0, 0.6833], ["Au", "8j", 0.1929, 0.172, 0.7742], ["Sb", "4h", 0, 0.3474, 0.5]], "relaxed_in": "r²SCAN", "starting_structure": "a calculated one from the Alexandria database"}, "ground_state": {"method": "r²SCAN", "program": "dft", "energy_above_hull_meV_per_atom": 97, "magnetic_order": "none"}, "notes_on_the_results": {"notes": ["The free electrons' plasma energy is 4.21 eV (4.7 at 47° from c, 4.4 along b and 3.5 at 20° from a). The plasmon is given for light polarised in the direction in which the crystal conducts best. That polarisation's ε₁ first rises through zero at 0.78 eV, but with an ε₂ of 42 that is too damped to count as a plasmon. The lowest zero that is sharp, or has little loss, is the plasmon at 11.04 eV.", "Up to 8 eV, the mean ε₂ of the transitions between bands has a local peak of 46 at 1.0 eV. For light polarised in the direction in which the crystal conducts best, the ε₂ of the transitions between bands is already over 1 at 0.3 eV, the lowest energy that is looked at, so no onset is given. A clear window, in which it stays under 1 just above the plasmon, is looked for only where the plasmon lies under 5 eV.", "At 633 nm, by axis, ε is −8.8 + 20i at 50° from a, −8.3 + 28i along b and 0.20 + 16i at 23° from c. Depending on the polarisation, the reflectance runs from 50 to 65%, a contrast of 15 points.", "The absorption of a small sphere of it in water has no strong, clear peak between 0.5 and 5 eV, but rises to 92 μm² per μm³ by 5 eV. The sphere's plasmon needs ε₁ near −3.5 and a small ε₂.", "From 2.36 eV to 3.06 eV, ε₁ is negative for one polarisation and positive for another, and that is the widest of several such stretches. But to count as hyperbolic it has to be larger in size than ε₂ in both, and no such range is 0.05 eV wide. Within that stretch it comes nearest at 2.84 eV, where ε is −9.3 + 14i along b and 1.2 + 12i at 8° from c."]}, "run_times": {"this_property": ["r²SCAN single point with independent-particle optics (9 atoms, 300 k-points, 150-point k-mesh for the optics, 142 bands, k·p interpolation between the k-points): 97 s on 4 vCPUs (AMD EPYC)."]}}